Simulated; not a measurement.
{"material": "P4/mmm SrNb₄O₆(001) on R-3m PdCoO₂(01-12)", "family": "joints between two conductors", "design": {"substrate": "PdCoO2", "film": "SrNb4O6", "fit": 1}, "method": "One abrupt interface between two stoichiometric slabs in vacuum, at 0 K, with the film strained to the substrate. Indices are on the axes of each space group's standard setting. Each crystal was relaxed beforehand in r²SCAN+rVV10 in VASP. The learned potential PET-MAD ranked its faces and endings, and with D3 chose the arrangement, and but for magnetic metals and some other magnets set the film's thinning and inner displacements and each slab's far face, which DFT holds as they are. r²SCAN+rVV10 in our DFT code (PAW, 480 eV, dipole correction) relaxed up to 6 Å on each side of the interface, and the same atoms of each slab alone, for up to three pairs of endings. The values are those of the pair with the highest work of separation less the cost of its two cuts, which is the potential's less what the bare slabs gain in DFT.", "check_against_measurements": {"summary": "The works were compared with published values for 30 pairs. The 6 pairs of solid elements, whose values rest on estimated surface energies, were 0.27 J/m² off (root mean square), but the 24 of a metal on a carbide, nitride or boride, mostly measured as liquid drops and then raised by 28% (the median by which the solid metals' calculated surface energies exceed their liquids' measured surface tensions), were 1.3 J/m² too high on average, and their differences hardly beat predicting none (1.15 against 1.26 J/m²). The work functions of 41 faces, nearly all of elements, were 0.31 eV off, and 0.11 eV too low on average. Works between other compounds, and the distance, are unchecked. About a fifth of the library was added after this comparison: most of its magnets, ordered alloys and semimetals, every crystal of over 24 atoms, and those with Pr, Nd or a noble gas.", "properties": {"work of separation": {"bar": "missed, with an error in a change of 1.18 J/m², against a bar of 0.45 and 1.44 for predicting no change", "least_change_taken_as_resolved": "1.45 J/m²"}, "contact potential": {"bar": "missed, with an error in a change of 0.41 eV, against a bar of 0.30 and 0.82 for predicting no change", "least_change_taken_as_resolved": "0.45 eV"}}}, "warnings": ["Nothing tests how far the two crystals would react in time, or whether this interface could be grown. Other faces, endings or oxygen contents can give very different values."], "substrate": {"formula": "PdCoO2", "space_group": "R-3m", "lattice_lengths_A": [2.817, 2.817, 17.74], "face": "(01-12)", "cells_in_the_ending": 1, "outer_planes_before_relaxing": "O, PdCo at 0.5 Å, O at 1.1 Å, O at 2.4 Å", "on_the_relaxed_bare_face": "each element's outermost atom lies at a depth of 0.0 Å for O, 0.5 Å for Co and 0.6 Å for Pd", "bare_work_function_eV": 5.07}, "film": {"formula": "SrNb4O6", "space_group": "P4/mmm", "lattice_lengths_A": [4.162, 4.162, 16.19], "face": "(001)", "cells_in_the_ending": 1, "outer_planes_before_relaxing": "SrO, NbO₂ at 2.0 Å", "on_the_relaxed_bare_face": "each element's outermost atom lies at a depth of 0.0 Å for O, 0.2 Å for Sr and 1.9 Å for Nb", "note": "The lattice lengths are the unstrained crystal's, and the bare levels the strained film's.", "bare_work_function_eV": 1.87}, "fit": "2 cells of SrNb₄O₆(001) on 2 of PdCoO₂(01-12), with [1-10] along [2-1-10], in 34.6 Å² and 84 atoms; the film is strained by +4.2% and −4.3% in the plane and +0.2% along its normal", "values": {"work_of_separation_J_per_m2": 1.72, "shortest_distance_across_A": 2.49, "contact_potential_eV": -3.2}, "standard_errors": {}, "definitions": {"work_of_separation_J_per_m2": "The energy to part the interface into two relaxed slabs, with the film still strained.", "shortest_distance_across_A": "The shortest distance between an atom of the substrate and one of the film.", "contact_potential_eV": "The film's work function less the substrate's, on the bare faces that join."}, "search": ["the learned potential PET-MAD, with D3's dispersion, relaxed 32 placings of 2 pairs of endings, and has a work of separation of 1.79 J/m² for this one", "PdCoO₂ ends, before relaxing and in one cell of its face, in O, PdCo at 0.5 Å, O at 1.1 Å, O at 2.4 Å", "SrNb₄O₆ ends, before relaxing and in one cell of its face, in SrO, NbO₂ at 2.0 Å"], "other_endings": ["in the same DFT with SrNb₄O₆ ending in NbO₂, Nb₂O at 2.2 Å, which ranks 0.12 J/m² behind: contact potential −2.06 eV and work of separation 1.63 J/m², with a bare work function of 3.01 eV for SrNb₄O₆ and Nb–O nearest across (its joined cell's furthest atom, of O, moved 0.15 Å)"], "bonding": "shortest distance across 2.49 Å (Sr–O, the film's atom first); contacts within 1.17 times their covalent radii and 0.7 Å of both atoms' shortest: Sr–O 5.8 per nm² at 2.49–2.50 Å, Sr–Co 5.8 per nm² at 2.99–3.13 Å, Sr–Pd 5.8 per nm² at 3.26–3.36 Å", "structure": {"cell_A": [[5.634, 0.0, 0.0], [0.0, 6.133, 0.0], [0.0, 0.0, 40.32]], "symbols": "O Co Pd O O Co Pd O O Co Pd O O Co Pd O O Co Pd O O Co Pd O O Co Pd O O Co Pd O O Co Pd O O Co Pd O O O Nb Nb Nb O Nb O O O Nb Nb Nb O O Sr O Nb O O O Sr O O Nb Nb Nb O Nb O O O Nb Nb Nb O O Sr O Nb O O O Sr", "substrate_atoms": 40, "positions_from_the_learned_potential_A": [[1.41, 2.37, 6.61], [0.0, 3.41, 7.15], [1.41, 0.48, 7.18], [1.41, 4.63, 7.6], [0.0, 3.05, 8.95], [1.41, 4.19, 9.46], [0.0, 1.12, 9.49], [0.0, 5.32, 10.0], [1.41, 3.7, 11.29], [0.0, 4.84, 11.82], [1.41, 1.77, 11.82], [1.41, 5.98, 12.35], [0.0, 4.37, 13.65], [1.41, 5.51, 14.18], [0.01, 2.44, 14.15], [0.0, 0.52, 14.65], [1.4, 5.07, 16.06], [0.01, 0.18, 16.49], [1.4, 3.1, 16.56], [1.43, 1.16, 17.18], [4.23, 2.37, 6.61], [2.82, 3.41, 7.15], [4.23, 0.48, 7.18], [4.23, 4.63, 7.6], [2.82, 3.05, 8.95], [4.23, 4.19, 9.46], [2.82, 1.12, 9.49], [2.82, 5.32, 10.0], [4.23, 3.7, 11.29], [2.82, 4.84, 11.82], [4.23, 1.77, 11.82], [4.22, 5.98, 12.35], [2.82, 4.37, 13.65], [4.23, 5.51, 14.18], [2.82, 2.44, 14.17], [2.82, 0.52, 14.7], [4.25, 5.07, 16.06], [2.82, 0.09, 16.5], [4.24, 3.1, 16.52], [4.21, 1.17, 17.13], [1.37, 3.81, 33.71], [4.19, 3.81, 33.71], [5.6, 2.28, 33.59], [1.37, 3.81, 31.67], [4.19, 3.81, 31.67], [5.6, 5.34, 31.5], [5.6, 2.28, 29.48], [1.37, 3.81, 29.48], [4.19, 3.81, 29.48], [5.6, 5.34, 27.43], [1.37, 3.81, 27.34], [4.19, 3.81, 27.34], [5.6, 2.28, 25.39], [1.37, 3.81, 25.22], [4.19, 3.81, 25.22], [5.6, 5.06, 23.38], [0.15, 2.47, 23.25], [5.61, 2.0, 21.35], [1.15, 4.13, 21.19], [3.93, 3.64, 21.63], [5.28, 2.43, 19.58], [5.5, 4.76, 19.05], [4.19, 0.74, 33.71], [1.37, 0.75, 33.71], [2.78, 5.35, 33.59], [4.19, 0.74, 31.67], [1.38, 0.74, 31.67], [2.78, 2.27, 31.5], [2.78, 5.34, 29.48], [4.19, 0.74, 29.48], [1.38, 0.74, 29.48], [2.78, 2.28, 27.43], [4.19, 0.75, 27.34], [1.37, 0.74, 27.34], [2.78, 5.34, 25.39], [4.19, 0.74, 25.22], [1.37, 0.75, 25.22], [2.78, 2.0, 23.39], [2.59, 5.52, 23.24], [2.77, 5.1, 21.33], [4.42, 0.56, 21.62], [1.59, 1.02, 21.22], [3.12, 5.44, 19.5], [2.86, 1.83, 19.09]], "relaxed_positions_A": [[1.41, 2.37, 6.61], [0.0, 3.41, 7.15], [1.41, 0.48, 7.18], [1.41, 4.63, 7.6], [0.0, 3.05, 8.95], [1.41, 4.19, 9.46], [0.0, 1.12, 9.49], [0.0, 5.32, 10.0], [1.41, 3.7, 11.29], [0.0, 4.84, 11.82], [1.41, 1.77, 11.82], [1.41, 5.98, 12.35], [0.0, 4.36, 13.65], [1.41, 5.5, 14.18], [0.0, 2.43, 14.15], [0.0, 0.51, 14.65], [1.4, 5.06, 16.04], [0.01, 0.17, 16.49], [1.41, 3.1, 16.57], [1.43, 1.16, 17.18], [4.23, 2.37, 6.61], [2.82, 3.41, 7.15], [4.23, 0.48, 7.18], [4.23, 4.63, 7.6], [2.82, 3.05, 8.95], [4.23, 4.19, 9.46], [2.82, 1.12, 9.49], [2.82, 5.32, 10.0], [4.23, 3.7, 11.29], [2.82, 4.84, 11.82], [4.23, 1.77, 11.82], [4.22, 5.98, 12.34], [2.82, 4.36, 13.65], [4.23, 5.51, 14.17], [2.81, 2.44, 14.17], [2.82, 0.52, 14.71], [4.25, 5.06, 16.03], [2.82, 0.08, 16.52], [4.23, 3.1, 16.52], [4.22, 1.16, 17.13], [1.37, 3.79, 33.71], [4.18, 3.79, 33.7], [5.59, 2.26, 33.58], [1.36, 3.79, 31.67], [4.19, 3.79, 31.67], [5.59, 5.32, 31.5], [5.59, 2.25, 29.47], [1.37, 3.79, 29.47], [4.19, 3.79, 29.47], [5.59, 5.32, 27.42], [1.36, 3.79, 27.34], [4.18, 3.79, 27.34], [5.59, 2.26, 25.38], [1.37, 3.79, 25.22], [4.18, 3.79, 25.21], [5.59, 5.07, 23.4], [0.09, 2.45, 23.25], [5.61, 1.99, 21.35], [1.11, 4.14, 21.22], [3.9, 3.61, 21.56], [5.32, 2.42, 19.58], [5.48, 4.75, 19.05], [4.18, 0.72, 33.71], [1.36, 0.72, 33.7], [2.78, 5.33, 33.58], [4.18, 0.72, 31.67], [1.37, 0.72, 31.67], [2.78, 2.25, 31.5], [2.78, 5.32, 29.47], [4.18, 0.72, 29.47], [1.37, 0.72, 29.47], [2.77, 2.26, 27.42], [4.18, 0.73, 27.34], [1.37, 0.72, 27.34], [2.77, 5.32, 25.38], [4.18, 0.72, 25.22], [1.37, 0.72, 25.21], [2.78, 2.02, 23.42], [2.64, 5.48, 23.25], [2.75, 5.09, 21.32], [4.43, 0.54, 21.58], [1.6, 1.03, 21.27], [3.07, 5.45, 19.5], [2.86, 1.82, 19.12]], "largest_force_eV_per_A": 0.039}, "run_times": ["structure search with the learned potential PET-MAD and D3 (84 atoms): 183 s on 16 vCPUs (AMD EPYC).", "r²SCAN+rVV10 relaxation of a slab in our DFT code, 4 runs (40 to 84 atoms): 114 to 403 s each on 16 vCPUs (Intel Xeon).", "r²SCAN+rVV10 single point of a slab in our DFT code, 4 runs (40 to 84 atoms): 41 to 201 s each on 16 vCPUs (Intel Xeon).", "r²SCAN+rVV10 relaxation of a slab in our DFT code (44 atoms): 251 s on 16 vCPUs (Intel Xeon).", "r²SCAN+rVV10 single point of a slab in our DFT code (44 atoms): 336 s on 16 vCPUs (Intel Xeon)."]}